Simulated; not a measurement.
{"formula": "Hf6ZnSe2", "space_group": "P-62m", "property": "relaxed structure and formation energy", "method": {"name": "r²SCAN", "program": "dft", "known_error": "On compounds other than oxides and halides in our tests, it missed measured formation enthalpies by 0.06 eV per atom and volumes by 1.6% on average. Its competing phases and elements may have used any of our builds. Put on one zero, their energies agreed within 0.13 meV per atom in nine of ten, but about one magnetic run in fifty ended in another state."}, "notes": ["A learned potential took the relaxation's first steps, and DFT finished it. No distortion of lower symmetry was looked for, except any that an order of spins or orbitals brings, so the crystal may be unstable against one.", "The values with spin–orbit coupling rest on a further run, with no atom moved. All the others leave it out.", "The hull is built from a list of measured and predicted phases of these elements, in the same method. Most of those were relaxed by a learned potential and then loosely by DFT, which in a few left the potential's cell as it was.", "In our tests the cohesive energies of 22 transition metals missed by 0.4 eV per atom on average, and a compound carries its elements' errors in proportion.", "The states at the Fermi level are averaged over about 0.1 eV.", "A label such as Hf1 counts that element's sites, in the structure's order.", "The formation energy is relative to hcp Hf, hcp Zn and trigonal Se.", "Our list of phases has no other structure of this formula, so none was compared."], "structure": {"cell": {"a": 7.258, "c": 3.782}, "sites": [["Hf", "3f", 0.412, 0, 0], ["Hf", "3g", 0.7504, 0, 0.5], ["Zn", "1a", 0, 0, 0], ["Se", "2d", "1/3", "2/3", 0.5]], "relaxed_in": "r²SCAN", "before_relaxation": {"source": "a guess, made by putting other elements into a known structure and scaling its cell", "space_group": "P-62m", "cell": {"a": 7.319, "c": 3.738}, "sites": [["Hf", "3f", 0.4076, 0, 0], ["Hf", "3g", 0.7564, 0, 0.5], ["Zn", "1a", 0, 0, 0], ["Se", "2d", "1/3", "2/3", 0.5]]}}, "values": {"formation_energy_eV_per_atom": -0.568, "energy_above_hull_meV_per_atom": 120, "cohesive_energy_eV_per_atom": 5.53, "band_gap_eV": 0.0, "states_at_fermi_level_per_eV_per_atom": 0.39, "unenhanced_sommerfeld_coefficient_mJ_per_K2_per_mol_of_atoms": 0.92, "density_g_per_cm3": 12.46, "volume_Å3_per_atom": 19.17, "magnetic_order": "none", "formation_energy_with_spin_orbit_eV_per_atom": -0.568, "band_gap_with_spin_orbit_eV": 0.0, "states_at_fermi_level_with_spin_orbit_per_eV_per_atom": 0.41, "dimensions_of_bonding": 3, "is_polar": false, "nearest_neighbours_Å": {"Hf–Zn": 2.62, "Hf–Se": 2.77}, "neighbours": {"Hf1": "4 Se at 2.89 Å, 1 Zn at 2.99 Å and 12 Hf (6 at 3.10 to 3.22 and 6 at 3.78 to 3.79 Å)", "Hf2": "2 Zn at 2.62 Å, 2 Se at 2.77 Å and 8 Hf (2 at 3.10, 2 at 3.14 and 4 at 3.22 Å)", "Zn": "9 Hf (6 at 2.62 and 3 at 2.99 Å) [tricapped trigonal prism]", "Se": "9 Hf (3 at 2.77 and 6 at 2.89 Å)"}, "shortest_distances_of_other_pairs_Å": {"Zn–Zn": 3.78}, "lowest_mixture_of_other_formulas": [{"formula": "Hf2Se", "space_group": "P6_3/mmc", "share_of_atoms": 0.667, "formation_energy_eV_per_atom": -0.932, "structure_is_from": "the Materials Project"}, {"formula": "Hf2Zn", "space_group": "I4/mmm", "share_of_atoms": 0.333, "formation_energy_eV_per_atom": -0.202, "structure_is_from": "the Materials Project"}], "energy_above_that_mixture_meV_per_atom": 120}, "notes_on_the_results": {"notes": ["Through its 4 Se, Hf1 shares edges with 8 Hf, and corners with 16 Hf (Hf–Se–Hf 69 to 139°). Through its 2 Se, Hf2 shares edges with 2 Hf, and corners with 12 Hf (Hf–Se–Hf 69 to 139°). That count leaves out Zn.", "No lower state came from starting with parallel or opposed spins."]}, "run_times": {"relaxation_and_ground_state": ["The learned potential PET-MAD, first guess at the structure, which DFT may not use (9 atoms): 13 s on 4 vCPUs (AMD EPYC).", "r²SCAN single point, 11 runs: from 11 s (9 atoms, 225 k-points, light settings) to 1.7 min (18 atoms, 5×5×5 k-mesh, spin-polarised, light settings) on 4 vCPUs, summing to 7.7 min.", "r²SCAN single point, 3 runs (18 atoms, spin-polarised, light settings): from 29 s to 64 s (both of those: 180 k-points) on 16 vCPUs, summing to 2.1 min.", "r²SCAN relaxation (9 atoms, 250 k-points, 7 steps): 63 s on 4 vCPUs (Intel Xeon).", "r²SCAN relaxation (9 atoms, 637 k-points, 5 steps): 28 s on 16 vCPUs (Intel Xeon).", "r²SCAN single point with band energies (9 atoms, 396 k-points, bands at 128 k-points): 11 s on 16 vCPUs (AMD EPYC).", "r²SCAN single point with density of states (9 atoms, 128 k-points, 1,024-point k-mesh for the density of states): 47 s on 4 vCPUs (Intel Xeon).", "r²SCAN+SOC single point with density of states (9 atoms, 128 k-points, 1,024-point k-mesh for the density of states): 51 s on 16 vCPUs (Intel Xeon).", "Together these used 97 vCPU-minutes."]}}